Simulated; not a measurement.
{"material": "AlN with Zn on 8.33% of the cation sites and Ge on 8.33% of the cation sites, stress-free", "series": ["AlN with 4 Zn on cation sites and 4 X on cation sites, in a cell of 48 formula units, stress-free: the element X changes", "AlN with 4 X on cation sites and 4 Ge on cation sites, in a cell of 48 formula units, stress-free: the element X changes", "AlN with n Zn on cation sites and n Ge on cation sites, in a cell of 48 formula units, stress-free: the number n changes"], "method": "Plane-wave PAW DFT in our DFT code, with static nuclei, in a neutral periodic cell of 48 formula units, Al40Zn4Ge4N48. Structures were searched with the learned potential PET-MAD, which also proposed the steps, and relaxed on r²SCAN+rVV10's forces at the k-point (¼, ¼, ¼). Values in r²SCAN, PBEsol and LDA are each relaxed again in that functional, on its own lattice, and HSE06's are single points on the r²SCAN+rVV10 structures. Energies, gaps and charges are taken on four k-points that include Γ, after a search for lower electronic states, which also tries spin in the main method, and in the others if the gap is narrow. A gap is between the last filled and the first empty level there, a defect's included. The smooth cutoff is centred at 570 eV, or 510 eV in HSE06. The cell's size and c/a are free, and it keeps its hexagonal or cubic shape. The cations are in one fixed quasi-random arrangement. VASP 6.6.1 repeated the r²SCAN+rVV10 points at (¼, ¼, ¼) and 600 eV. Coordinations are Hoppe's effective ones, with their weighted bond lengths. The layered structure is the wurtzite's own cell, relaxed with each column's mean buckling held at zero, so it needn't be a minimum. Rock salt and zinc blende have a quasi-random arrangement of their own. Two cells' levels are lined up by the mean electrostatic potential at their N atoms. There is no vibrational, surface or interface energy.", "known_errors": ["The checks against measurements give mean differences, for r²SCAN+rVV10 unless another method is named. Our marks were set beforehand. A value's is in brackets, and changes between compositions or stresses have to be within 50% of their size, with 80% going the right way.", "The lattice constant a, against AlScN and GaScN films: 0.8% off on 13 values (mark 1%); the changes are 31% off; 9 of 9 go the right way. This met our marks.", "The ratio c/a, against AlScN, AlBN, GaScN and ZnMgO films: 0.9% off on 20 values (mark 1.5%); the changes are 33% off; 12 of 12 go the right way. This met our marks.", "The HSE06 gap, against AlScN, AlBN, AlYN and ZnMgO films: 12% off on 13 values (mark 10%); the changes are 39% off; 7 of 8 go the right way. This missed our marks.", "The dopant's share past which rock salt is lower than wurtzite, against where it first appears in films: 33% off on 4 values (mark 25%). This missed our marks. It's 49% against 35 to 40% in AlScN, 37% against 58% in ZnMgO, and 19% against 30% in AlCrN.", "Other dopants weren't checked, nor the effects of vacancies or strain.", "VASP's r²SCAN+rVV10 differs by 1% on 7 energies (of 339 meV per formula unit on average).", "In undoped crystals, on 33 energies (of 350 meV per formula unit on average), the differences from the RPA are 3% for r²SCAN+rVV10, 5% for r²SCAN, 9% for PBEsol, 6% for LDA and 4% for HSE06.", "A doped cell's stress-free phases are searched twice, the second time harder. So a lower form may remain.", "Another quasi-random arrangement of the dopants changed 36 energies between phases by 5% on average, and 27 meV per formula unit at most."], "energy_over_the_wurtzite_phase_meV_per_formula_unit": {"layered hexagonal (held flat)": {"r²SCAN+rVV10": 269.2, "r²SCAN": 279.2, "PBEsol": 235.2, "LDA": 235.8, "HSE06": 267.2, "r²SCAN+rVV10 in VASP": 266.3, "methods_agree_on_the_sign": "yes"}, "rock salt": {"r²SCAN+rVV10": 395.3, "r²SCAN": 438.9, "PBEsol": 308.8, "LDA": 299.7, "HSE06": 394.6, "r²SCAN+rVV10 in VASP": 386.2, "methods_agree_on_the_sign": "yes"}, "zinc blende": {"r²SCAN+rVV10": 15.3, "r²SCAN": 15.8, "PBEsol": 13.6, "LDA": 13.1, "HSE06": 20.6, "r²SCAN+rVV10 in VASP": 15.1, "methods_agree_on_the_sign": "yes"}}, "lowest_of_these": {"r²SCAN+rVV10": "wurtzite", "r²SCAN": "wurtzite", "PBEsol": "wurtzite", "LDA": "wurtzite", "HSE06": "wurtzite", "r²SCAN+rVV10 in VASP": "wurtzite"}, "changes": {"from": "AlN, stress-free", "the layered hexagonal (held flat) phase's energy over the wurtzite phase's, in meV per formula unit": {"r²SCAN+rVV10": 51.8, "r²SCAN": 51.8, "PBEsol": 50.5, "LDA": 54.6, "HSE06": 51.3, "methods_agree_on_the_sign": "yes"}, "the rock salt phase's energy over the wurtzite phase's, in meV per formula unit": {"r²SCAN+rVV10": 94.4, "r²SCAN": 96.7, "PBEsol": 100.1, "LDA": 105.7, "HSE06": 104.2, "methods_agree_on_the_sign": "yes"}, "the zinc blende phase's energy over the wurtzite phase's, in meV per formula unit": {"r²SCAN+rVV10": -32.6, "r²SCAN": -32.5, "PBEsol": -30.9, "LDA": -32.0, "HSE06": -31.7, "methods_agree_on_the_sign": "yes"}, "the wurtzite phase's gap, in eV": {"r²SCAN+rVV10": -1.63, "r²SCAN": -1.64, "PBEsol": -1.43, "LDA": -1.53, "HSE06": -1.45, "methods_agree_on_the_sign": "yes"}, "the wurtzite phase's last filled and first empty levels, in eV": {"HSE06": [0.81, -0.64]}}, "phases": {"wurtzite": {"search": "PET-MAD relaxed 51 starts, of which 51 kept this phase, and r²SCAN+rVV10 refined 2.", "r²SCAN+rVV10": {"a_A": 3.116, "c_A": 5.014, "c_over_a": 1.609, "mean_u": 0.3805, "least_and_most_buckling_of_a_column_A": [0.53, 0.65], "volume_per_cation_site_A3": 21.09, "by_element": {"Al": {"coordination": 3.9, "bond_A": 1.886, "bader_charge_e": 2.5}, "Zn": {"coordination": 4.0, "bond_A": 2.017, "bader_charge_e": 1.1}, "Ge": {"coordination": 4.0, "bond_A": 1.877, "bader_charge_e": 2.07}, "N": {"coordination": 3.9, "bond_A": 1.893, "bader_charge_e": -2.35}}}, "r²SCAN": {"a_A": 3.121, "c_A": 5.022}, "PBEsol": {"a_A": 3.125, "c_A": 5.025}, "LDA": {"a_A": 3.099, "c_A": 4.984}, "gap_eV": {"r²SCAN+rVV10": 3.26, "r²SCAN": 3.26, "PBEsol": 2.68, "LDA": 2.89, "HSE06": 4.18}}, "layered hexagonal (held flat)": {"r²SCAN+rVV10": {"a_A": 3.296, "c_A": 4.22, "c_over_a": 1.281, "mean_u": 0.5, "least_and_most_buckling_of_a_column_A": [0.0, 0.0], "volume_per_cation_site_A3": 19.85, "by_element": {"Al": {"coordination": 4.5, "bond_A": 1.942, "bader_charge_e": 2.52}, "Zn": {"coordination": 4.5, "bond_A": 2.05, "bader_charge_e": 1.16}, "Ge": {"coordination": 4.6, "bond_A": 1.924, "bader_charge_e": 2.16}, "N": {"coordination": 4.5, "bond_A": 1.947, "bader_charge_e": -2.38}}}, "r²SCAN": {"a_A": 3.299, "c_A": 4.229}, "PBEsol": {"a_A": 3.306, "c_A": 4.23}, "LDA": {"a_A": 3.28, "c_A": 4.19}, "gap_eV": {"r²SCAN+rVV10": 2.86, "r²SCAN": 2.86, "PBEsol": 2.28, "LDA": 2.42, "HSE06": 3.7}, "last_filled_and_first_empty_levels'_shifts_from_the_wurtzite_phase_eV": {"HSE06": [0.61, 0.13]}}, "rock salt": {"search": "PET-MAD relaxed 51 starts, of which 51 kept this phase, and r²SCAN+rVV10 refined 2.", "r²SCAN+rVV10": {"a_A": 4.07, "volume_per_cation_site_A3": 16.85, "by_element": {"Al": {"coordination": 5.9, "bond_A": 2.026, "bader_charge_e": 2.54}, "Ge": {"coordination": 5.9, "bond_A": 2.005, "bader_charge_e": 2.19}, "Zn": {"coordination": 6.0, "bond_A": 2.125, "bader_charge_e": 1.22}, "N": {"coordination": 5.9, "bond_A": 2.031, "bader_charge_e": -2.4}}}, "r²SCAN": {"a_A": 4.075}, "PBEsol": {"a_A": 4.08}, "LDA": {"a_A": 4.046}, "gap_eV": {"r²SCAN+rVV10": 3.13, "r²SCAN": 3.13, "PBEsol": 2.42, "LDA": 2.5, "HSE06": 3.95}, "last_filled_and_first_empty_levels'_shifts_from_the_wurtzite_phase_eV": {"HSE06": [0.34, 0.11]}}, "zinc blende": {"search": "PET-MAD relaxed 51 starts, of which 51 kept this phase, and r²SCAN+rVV10 refined 2.", "r²SCAN+rVV10": {"a_A": 4.387, "volume_per_cation_site_A3": 21.1, "by_element": {"Al": {"coordination": 4.0, "bond_A": 1.888, "bader_charge_e": 2.49}, "Ge": {"coordination": 4.0, "bond_A": 1.874, "bader_charge_e": 2.05}, "Zn": {"coordination": 4.0, "bond_A": 2.015, "bader_charge_e": 1.08}, "N": {"coordination": 3.9, "bond_A": 1.894, "bader_charge_e": -2.34}}}, "r²SCAN": {"a_A": 4.392}, "PBEsol": {"a_A": 4.397}, "LDA": {"a_A": 4.361}, "gap_eV": {"r²SCAN+rVV10": 2.69, "r²SCAN": 2.74, "PBEsol": 2.14, "LDA": 2.16, "HSE06": 3.42}, "last_filled_and_first_empty_levels'_shifts_from_the_wurtzite_phase_eV": {"HSE06": [0.37, -0.39]}}}, "r²SCAN+rVV10_structure_of_the_wurtzite_phase": {"cell_A": [[9.349, 0.0, 0.0], [0.0, 10.795, 0.0], [0.0, 0.0, 10.029]], "fractional_positions": {"Al": "0.9989 0.9994 0.9977; 0.1673 0.2487 0.9975; 0.0021 0.1650 0.2495; 0.1655 0.4125 0.2494; 0.0014 0.9994 0.5007; 0.1678 0.2466 0.5018; 0.9997 0.1664 0.7496; 0.1661 0.4145 0.7497; 0.0009 0.4999 0.9948; 0.1672 0.7509 0.9951; 0.9996 0.6670 0.2528; 0.1668 0.9203 0.2504; 0.0000 0.5018 0.5049; 0.1612 0.7544 0.5038; 0.0003 0.6677 0.7502; 0.1658 0.9179 0.7513; 0.3344 0.9990 0.9957; 0.5010 0.2498 0.9986; 0.3334 0.1658 0.2492; 0.4982 0.4127 0.2467; 0.4982 0.2462 0.5020; 0.3347 0.1647 0.7505; 0.3329 0.5002 0.9975; 0.4990 0.7496 0.9920; 0.5009 0.9226 0.2521; 0.5021 0.7550 0.5046; 0.5001 0.9175 0.7512; 0.8322 0.2500 0.9942; 0.6642 0.1648 0.2514; 0.6656 0.9995 0.5002; 0.8332 0.2460 0.5025; 0.6652 0.1662 0.7497; 0.8332 0.4166 0.7501; 0.6664 0.5000 0.9928; 0.8338 0.7514 0.9940; 0.8326 0.9211 0.2531; 0.6664 0.4998 0.5051; 0.8360 0.7529 0.5039; 0.6678 0.6677 0.7492; 0.8341 0.9177 0.7497", "Zn": "0.3324 0.0007 0.5041; 0.5019 0.4137 0.7537; 0.3333 0.6701 0.7523; 0.6674 0.0004 0.9990", "Ge": "0.3312 0.6659 0.2483; 0.3324 0.4968 0.5032; 0.8360 0.4147 0.2512; 0.6693 0.6685 0.2530", "N": "0.9987 0.0002 0.1887; 0.1656 0.2504 0.1880; 0.9998 0.1677 0.4384; 0.1649 0.4181 0.4383; 0.9997 0.0025 0.6893; 0.1657 0.2491 0.6906; 0.9996 0.1674 0.9403; 0.1670 0.4164 0.9406; 0.9984 0.4993 0.1901; 0.1671 0.7482 0.1908; 0.9982 0.6643 0.4393; 0.1566 0.9116 0.4338; 0.0001 0.4993 0.6915; 0.1555 0.7557 0.6876; 0.0006 0.6653 0.9420; 0.1650 0.9166 0.9430; 0.3334 0.9992 0.1884; 0.5009 0.2496 0.1905; 0.3322 0.1780 0.4337; 0.4999 0.4197 0.4374; 0.3319 0.9990 0.7036; 0.4994 0.2399 0.6858; 0.3335 0.1679 0.9421; 0.4990 0.4183 0.9571; 0.3309 0.5007 0.1938; 0.5013 0.7464 0.1908; 0.3330 0.6652 0.4380; 0.5082 0.9113 0.4357; 0.3246 0.4958 0.6823; 0.5109 0.7538 0.6867; 0.3320 0.6651 0.9552; 0.4922 0.9106 0.9387; 0.6680 0.0007 0.2014; 0.8331 0.2529 0.1896; 0.6674 0.1688 0.4398; 0.8338 0.4161 0.4380; 0.6686 0.0003 0.6895; 0.8343 0.2514 0.6894; 0.6669 0.1775 0.9360; 0.8347 0.4182 0.9411; 0.6701 0.5015 0.1917; 0.8319 0.7495 0.1902; 0.6682 0.6653 0.4380; 0.8344 0.9163 0.4416; 0.6775 0.5051 0.6872; 0.8343 0.7499 0.6903; 0.6676 0.6661 0.9412; 0.8437 0.9115 0.9358"}}, "run_times": ["one phase's search with PET-MAD, and its r²SCAN+rVV10 relaxations in our DFT code, 6 runs (96 atoms): 89 to 146 s each on 8 vCPUs (AMD EPYC 9755, Intel Xeon).", "one route's r²SCAN+rVV10 relaxations and elastic bands in our DFT code, with starts and steps from PET-MAD (96 atoms): 564 s on 8 vCPUs (AMD EPYC 9755).", "r²SCAN+rVV10 single points in our DFT code, with a search for lower electronic states and Bader charges (96 atoms): 378 s on 8 vCPUs (AMD EPYC 9755).", "the phases, bands and saddle relaxed again in r²SCAN, in our DFT code, with steps from PET-MAD (96 atoms): 515 s on 8 vCPUs (AMD EPYC 9755).", "r²SCAN single points in our DFT code, with a search for lower electronic states (96 atoms): 94 s on 8 vCPUs (AMD EPYC 9755).", "the phases, bands and saddle relaxed again in PBEsol, in our DFT code, with steps from PET-MAD (96 atoms): 279 s on 8 vCPUs (AMD EPYC 9755).", "PBEsol single points in our DFT code, with a search for lower electronic states (96 atoms): 68 s on 8 vCPUs (AMD EPYC 9755).", "the phases, bands and saddle relaxed again in LDA, in our DFT code, with steps from PET-MAD (96 atoms): 297 s on 8 vCPUs (AMD EPYC 9755).", "LDA single points in our DFT code, with a search for lower electronic states (96 atoms): 66 s on 8 vCPUs (AMD EPYC 9755).", "HSE06 single points in our DFT code, with a search for lower electronic states (96 atoms): 32 s on one H100."]}